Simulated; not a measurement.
{"film": "amorphous In–Ga oxide (In:Ga = 1:1)", "defect": "one added H", "method": "Plane-wave PAW DFT in VASP 6.6.1, with the potentials In_d, Ga_d_GW, Zn, O and H, at 450 eV, in a periodic amorphous cell of about 72 metal atoms, made self-consistent at the one k-point (¼, ¼, ¼). Each run begins with a rough one in PBEsol, which in a charged cell gives a BRMIX warning, as it starts from neutral atoms. Every run is a single point at a structure that r²SCAN relaxed in our DFT code, in a cell that a learned potential had quenched. A defect's structure is a minimum from a search about one site. It needn't be the lowest there, nor its charge the stable one. The cell has one defect for about 100 O, and a uniform background cancels any charge. Its O are matched to the perfect film's by the least movement, which also names any vacant site, and a distance from the defect is from the nearest of that site and its H. r²SCAN and LAK are meta-GGAs, and HSE06 is a screened hybrid. A quadrupole coupling, as NMR sees it, is C_Q = eQV_zz/h, where V_zz is the largest principal value in size of the electric field gradient at the nucleus, with the atoms at rest and no spin. η is that tensor's asymmetry, from 0 to 1, and near 1 the sign of C_Q means little. Q is 2.85783 for ²H, −25.58 for ¹⁷O, 772 for ¹¹⁵In, 107 for ⁷¹Ga and 122 for ⁶⁷Zn, in mb (Pyykkö, Mol. Phys. 116, 1328, 2018), the last good to 8%. The cores are frozen, so their polarisation is left out. The atoms described are any H, any hydroxyl's O, the nearest metal to any H on metal and, where electrons are trapped, the nearby metal or pair of metals whose spheres gain most s electrons in r²SCAN. Beside an H, those must also match the metals that hold the electrons in our DFT code. If that leaves no O or no metal, the most changed one is added, which is that within 4 Å whose 1s level the defect moves most, up or down. In, Ga and Zn count as bonded to O within 2.65, 2.35 and 2.5 Å, and to H within 2.45, 2.2 and 2.25, and H to O within 1.3.", "film's_making": "The film is modelled by 8 cubic, periodic and stoichiometric cells of 180 atoms, with no surface and no hydrogen of their own. A learned potential cooled each from a melt, at 10 K/ps from 1,900 to 700 K, at no pressure. r²SCAN relaxed the cells to zero pressure, though a cube keeps a shear stress of about 1 GPa, and aged them: it put a vacancy (neutral, and +2) or a proton at each O, or a hydride beside each metal atom, relaxed, undid that and relaxed again, and kept any form that was over 0.04 eV lower with no O–O or metal–metal bond. A wider search can still find lower ones. A sputtered or ALD film isn't made so, and its structure may differ.", "known_errors": "Against PySCF's r²SCAN with all electrons in 11 small molecules, the gradients at In, Ga and Zn were on average 10 to 12% too small with the usual potentials, and 2 to 4% with semicore ones, which free the next s and p shells. With either they were about 4% too small at O, and 3% too large at H. In four cells of amorphous InGaZnO₄, semicore potentials raised In's by 10%, Ga's by 9% and Zn's by 4%. No value here is corrected for that. In five defects' cells with the usual potentials, a cutoff of 600 eV or four k-points moved an element's in r²SCAN by under 1% on average. No larger cell was tried, and no second code has repeated a film.", "lab_check": "Against seven measured couplings of Zn, Ga and O in crystalline oxides and hydroxides, r²SCAN's median miss was 20%, which misses our bar of 15%, LAK's 20% and HSE06's 18%. r²SCAN's were 20 to 26% too small at three Ga, 43% at the one Zn, and up to 17% too large at three O. With semicore potentials, which we tried afterwards, its median miss was 18%. We found none at In or H, or in a film.", "series": "Quadrupole couplings: added H atoms in amorphous In–Ga oxide (In:Ga = 1:1)", "cell": {"name": "cell 6, site 109", "atoms_with_no_defect": "In36 Ga36 O108", "side_Å": 13.23, "film's_density_g/cm³": 6.02}, "charge": "−1", "hydrogen_is": "a hydroxyl", "atoms_within_4_Å_of_the_defect_or_described_below,_by_their_numbers_in_this_cell,_xyz_in_Å": "H 180: 0.00 0.00 0.00; O 158: -0.82 -0.18 0.55; O 75: 1.38 0.33 -0.60; Ga 70: -0.26 0.65 2.22; In 4: -2.49 -0.22 -0.70; O 83: 0.66 2.16 1.28; In 16: 1.44 -1.60 -1.61; Ga 48: 1.17 1.92 -1.54; Ga 51: 2.29 1.21 0.89; O 126: 1.38 -2.35 0.44; O 109: -0.64 2.16 -1.80; O 95: 1.65 -0.01 2.40; O 90: -0.92 -0.95 3.20; O 107: -2.04 -2.81 0.06; O 174: -3.05 1.71 -0.23; O 89: -2.25 -0.62 -2.68; O 105: -1.85 1.42 2.81; In 26: -0.18 -3.59 0.65; O 93: 2.64 2.58 -0.68; Ga 63: -1.95 3.10 -0.85; In 24: 2.75 -1.92 2.03; O 143: 3.84 -0.34 1.00; In 18: -0.78 -1.88 -3.63", "about_this_form": ["Its H is bonded as at charge +1, and metals nearby trap the two further electrons. Except in Ga-rich films with no In, such forms nearly always lie over their site's form at +1 in HSE06, even with the Fermi level at the conduction edge.", "The film doesn't go back once this defect is undone, so its changes include a lasting rearrangement."], "nuclei": [{"nucleus": "²H of atom 180", "is": "a hydroxyl's H", "neighbours_(and_how_many_O_each_metal_has)": "nearest O at 1.002 and 1.54 Å; its O has Ga at 1.94 Å (6 O), In at 2.09 Å (4 O)", "C_Q_MHz": {"r²SCAN": 0.182, "LAK": 0.178, "HSE06": 0.182}, "η": {"r²SCAN": 0.16, "LAK": 0.17, "HSE06": 0.16}}, {"nucleus": "¹⁷O of atom 158", "is": "a hydroxyl's O", "neighbours_(and_how_many_O_each_metal_has)": "Ga at 1.94 Å (6 O), In at 2.09 Å (4 O); H at 1.002 Å", "from_the_defect_Å": 1.0, "in_the_perfect_film": "In at 2.04 Å (5 O), In at 2.07 Å (5 O), In at 2.15 Å (6 O)", "moved_from_there_Å": 3.55, "in_the_perfect_film_in_r²SCAN": {"C_Q_MHz": 3.19, "η": 0.7}, "C_Q_MHz": {"r²SCAN": 6.82, "LAK": 6.64, "HSE06": 6.96}, "η": {"r²SCAN": 0.16, "LAK": 0.23, "HSE06": 0.16}}, {"nucleus": "¹¹⁵In of atom 16", "is": "a metal with a share of the trapped electrons", "neighbours": "O at 2.09, 2.17, 2.18 and 2.25 Å; nearest metal In at 3.02 Å", "from_the_defect_Å": 2.69, "in_the_perfect_film": "O at 2.04, 2.04, 2.08, 2.10 and 2.26 Å; nearest metal In at 3.34 Å", "moved_from_there_Å": 0.43, "s_electrons_gained_in_r²SCAN": 0.09, "in_the_perfect_film_in_r²SCAN": {"C_Q_MHz": 218, "η": 0.9}, "C_Q_MHz": {"r²SCAN": -173, "LAK": -187, "HSE06": -185}, "η": {"r²SCAN": 0.19, "LAK": 0.17, "HSE06": 0.19}}, {"nucleus": "¹¹⁵In of atom 18", "is": "a metal with a share of the trapped electrons", "neighbours": "O at 2.09, 2.13, 2.16 and 2.33 Å; nearest metal In at 3.02 Å", "from_the_defect_Å": 4.16, "in_the_perfect_film": "O at 2.07, 2.08, 2.08, 2.19 and 2.32 Å; nearest metal In at 3.14 Å", "moved_from_there_Å": 0.28, "s_electrons_gained_in_r²SCAN": 0.08, "in_the_perfect_film_in_r²SCAN": {"C_Q_MHz": 278, "η": 0.83}, "C_Q_MHz": {"r²SCAN": 198, "LAK": -208, "HSE06": 210}, "η": {"r²SCAN": 0.95, "LAK": 0.97, "HSE06": 1.0}}], "other_atoms_within_4_Å": {"columns": "the atom (and its neighbours), its distance from the defect in Å, C_Q in MHz in the perfect film in r²SCAN, the same here in r²SCAN, LAK and HSE06, and η here in r²SCAN", "rows": ["O 75 (InGa2) 1.54 4.97 4.45 4.21 4.60 0.35", "Ga 70 (6 O, was 5 O) 2.32 28.0 12.4 12.8 12.9 0.94", "In 4 (4 O) 2.59 329 -176 -174 -187 0.57", "O 83 (Ga3) 2.60 3.97 3.86 3.64 3.97 0.57", "Ga 48 (4 O) 2.73 26.3 23.9 23.8 24.6 0.76", "Ga 51 (6 O) 2.74 -22.0 -18.9 -19.2 -19.6 0.43", "O 126 (In3) 2.76 5.44 5.74 5.39 5.98 0.29", "O 109 (InGa2) 2.88 6.69 6.06 5.79 6.23 0.44", "O 95 (InGa3) 2.91 2.82 2.55 2.45 2.61 0.86", "O 90 (InGa2) 3.46 4.59 5.20 4.81 5.44 0.68", "O 107 (In2Ga) 3.47 4.26 2.89 2.73 3.02 0.71", "O 174 (In2Ga) 3.50 5.96 4.95 4.61 5.15 0.11", "O 89 (In3) 3.56 -3.90 -3.54 -3.25 -3.84 0.92", "O 105 (In2Ga) 3.65 4.19 3.49 3.16 3.76 0.66", "In 26 (5 O) 3.66 -251 -219 -217 -232 0.91", "O 93 (Ga3) 3.75 5.17 5.25 4.92 5.44 0.49", "Ga 63 (4 O) 3.76 -14.5 10.7 10.7 10.9 0.96", "In 24 (6 O) 3.92 153 129 127 134 0.30", "O 143 (In2Ga2) 3.98 1.86 -1.83 -1.74 -1.91 0.89"]}, "run_times": ["r²SCAN ground state, with core levels and field gradients, in VASP, 2 runs (180 to 181 atoms): 475 to 664 s each on 16 vCPUs (AMD EPYC).", "LAK ground state, with core levels and field gradients, in VASP (181 atoms): 870 s on 16 vCPUs (AMD EPYC).", "HSE06 ground state, with core levels and field gradients, in VASP (181 atoms): 3,398 s on 16 vCPUs (Intel Xeon)."]}